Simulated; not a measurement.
{"formula": "SrAgZn2", "space_group": "Pmn2_1", "property": "orbital make-up of the electronic states", "method": {"name": "r²SCAN, with Löwdin's projections of the states", "program": "our DFT code", "known_error": "In our tests on 61 crystals, our DFT code and VASP agreed within 0.05 eV on a centre and 1 point on a share nine times in ten, but another choice of orbitals often changes a share by 10 to 60% of itself, and typically moves a centre by 0.1 eV, or by 0.3 for an early metal's d and 0.7 for a metal's p."}, "notes": ["Our DFT code projects the states on free atoms' orbitals, made orthogonal by Löwdin's method, and our own script averages over energy, so counts and shares are approximate.", "A shell's centre is the mean energy of the middle 80% of its filled states, over all its element's atoms, and its marks are the means around their 10% and 90% points. Its count includes its share of the bonds, so a formally empty shell has one too.", "In our tests against measurement (in arXiv:1505.05245 and arXiv:2007.11150), r²SCAN put the d states of Zn and Cd 1.6 to 3.2 eV too high.", "Energies are from the Fermi level, and states are counted down to −12 eV, or −17 for Zn 3d. A shell may have gaps between its marks, so its centre is a mean and needn't be a level. Weight in a distant band can pull a mark far out, and the centre too.", "Densities of states are of both spins, and are converged to about 5%, except beside narrow peaks and in dips. Those at the Fermi level are averaged over about 0.1 eV, so beside a steep edge they take in its tail.", "The empty d shell of Sr is projected on for the shares, and not for the counts.", "The d shell of Sr is wide enough to take in part of the neighbours' states, so its weight at the Fermi level can be too high."], "caution": "Some of these results are doubtful; see the notes after them.", "values": {"filled_shells": {"Ag 4d": {"electrons_per_atom": 9.9, "centre_eV": -5.18, "lower_mark_eV": -6.2, "upper_mark_eV": -4.6}, "Zn 3d": {"electrons_per_atom": 10.0, "centre_eV": -7.45, "lower_mark_eV": -7.8, "upper_mark_eV": -6.9}}, "states_at_the_fermi_level_per_eV_per_atom": 0.43, "mean_states_per_eV_per_atom_in_ranges_from_the_fermi_level": {"−1.5 to 0 eV": 0.4, "−0.3 to 0 eV": 0.49, "0 to 0.3 eV": 0.4, "0 to 1.5 eV": 0.49}, "shares_at_the_fermi_level_percent": {"Sr 4d": 40, "Ag 4d": 2, "Zn 3d": 1, "the rest": 57}, "states_at_the_fermi_level_per_eV_per_atom_of_its_element": {"Sr 4d": 0.69, "Ag 4d": 0.039, "Zn 3d": 0.006}}, "structure": {"cell": {"a": 4.48, "b": 6.157, "c": 6.685}, "sites": [["Sr", "2a", 0, 0.1119, 0], ["Ag", "2a", 0, 0.6121, 0.2054], ["Zn", "2a", 0, 0.3174, 0.4987], ["Zn", "2a", 0, 0.6148, 0.7947]], "relaxed_in": "r²SCAN", "starting_structure": "a calculated one from the Open Quantum Materials Database"}, "ground_state": {"method": "r²SCAN", "program": "our DFT code", "energy_above_hull_meV_per_atom": 54, "magnetic_order": "none"}, "notes_on_the_results": {"notes": ["Within 1.5 eV of the Fermi level the density of states, per eV and atom and averaged over about 0.1 eV, is highest (0.55) at +1.00 eV. Within 1.5 eV of the Fermi level it is lowest (0.31) at −1.25 eV.", "The rest of the states lies in shells that aren't named, such as most elements' outer s, or in no orbital, as between the atoms. At the Fermi level it is so large that the named shells are a poor description. Most metals' empty p shells aren't projected on, so their neighbours' counts and shares take in part of that weight."]}, "run_times": {"this_property": ["Our DFT code, r²SCAN single point with density of states, 2 runs (8 atoms, 288 k-points, 1,650-point k-mesh for the density of states): 53 to 54 s each on 16 vCPUs (Intel Xeon).", "Of these, the runs added for the analysis of the shells (methods run: r²SCAN) used 14 vCPU-minutes.", "Of these, the runs added for the analysis of the Fermi level (methods run: r²SCAN) used 14 vCPU-minutes.", "A calculation may also rest on runs that weren't added for it."]}}